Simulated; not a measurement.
{"formula": "GdTi2O5", "space_group": "Pbam", "property": "effective masses", "method": {"name": "r²SCAN+U without spin–orbit coupling or phonons, as the bare bands' conductivity masses, averaged over each edge's carriers at 300 K", "program": "The DFT code and BoltzTraP2 26.3.1"}, "notes": ["A carrier's mass is the harmonic mean over directions.", "The distance to the next band is the least at one k-point, among the states within 0.1 eV of the edge.", "Spin–orbit coupling on its heavy atoms can change the masses markedly.", "The moments are held in their order, which a real crystal may have lost at 300 K. Another order, even of nearly the same energy, can halve or double a heavy mass.", "Values are capped at 50 mₑ. A heavier mass is only rough, and the interpolation's noise can make it far too light.", "These masses can depend strongly on the U, and with the same U two codes differed by a quarter in one of our tests. Real carriers in such a crystal may hop as small polarons, which are left out.", "Coordinates of k are in the reciprocal axes of the conventional cell.", "The remaining notes are on the crystal's structure and ground state.", "In our tests on oxides, the gap in r²SCAN with a U missed measured ones by 0.5 eV on average, and was about as often too wide as too narrow.", "r²SCAN+U can choose the wrong magnetic order, or give one to a crystal that really has none."], "caution": "Some of these results are doubtful; see the notes after them.", "values": {"electron_mass_mₑ": 3.0, "electron_masses_by_direction_mₑ": {"along b": 1.9, "along c": 3.4, "along a": 5.2}, "electron_density_of_states_mass_mₑ": 2.9, "effective_density_of_conduction_states_at_300_K_per_cm3": 1.2e+20, "conduction_bottom_at": "Γ", "distance_to_the_next_conduction_band_of_its_spin_eV": 0.05, "hole_mass_mₑ": 5.5, "hole_masses_by_direction_mₑ": {"along c": 1.9, "along b": "over 50", "along a": "over 50"}, "hole_density_of_states_mass_mₑ": 14, "effective_density_of_valence_states_at_300_K_per_cm3": 1.3e+21, "valence_top_at": "zone-boundary point k = (0.5, 0, 0.5)", "distance_to_the_next_valence_band_of_its_spin_eV": 0.0}, "structure": {"cell": {"a": 7.611, "b": 8.592, "c": 5.857}, "sites": [["Gd", "4g", 0.1439, 0.331, 0], ["Ti", "4e", 0, 0, 0.2474], ["Ti", "4h", 0.1161, 0.6456, 0.5], ["O", "4f", 0, 0.5, 0.2822], ["O", "4g", 0.1732, 0.0593, 0], ["O", "4h", 0.1633, 0.087, 0.5], ["O", "8i", 0.1088, 0.7905, 0.2501]], "relaxed_in": "r²SCAN+U (U = 1.4 eV on Ti)", "starting_structure": "a guess, made by putting other elements into another crystal's structure, and relaxing or resizing it with learned potentials"}, "ground_state": {"method": "r²SCAN+U", "program": "dft", "energy_above_hull_meV_per_atom": 0, "magnetic_order": "antiferromagnetic", "kind_of_order_is_decided_in_this_method": false}, "notes_on_the_results": {"notes": ["Holes, whose edge lies at the zone-boundary point k = (0.5, 0, 0.5): 1.88 mₑ along c, 120 along b and 160 along a, with a harmonic mean of 5.50. Their density-of-states mass, with all bands and valleys, is 14.1 mₑ. Two bands of one spin meet at the edge.", "The gap of these bands, 0.81 eV, is well under HSE06's, 1.53, but HSE06 can overstate the gaps of such compounds, so either may be the nearer.", "The remaining notes are on the crystal's structure and ground state.", "The magnetic order is undecided, since the lowest states are too close to rank with confidence."], "on_the_method": {"known_error": "We have no test on magnets or on bands as narrow as its holes', whose masses depend strongly on the functional and the U, and whose real carriers often hop as small polarons."}}, "run_times": {"this_property": ["r²SCAN+U single point with band energies, 6 runs (32 atoms, 112 k-points, spin-polarised): from 79 s (bands at 1 k-point) to 11 min (bands at 320 k-points) on 16 vCPUs, summing to 26 min.", "BoltzTraP2, band interpolation and Boltzmann transport (32 atoms, 20 bands, 422 irreducible k-points): 8 s on 4 vCPUs (AMD EPYC).", "Together these used 6.8 vCPU-hours."]}}